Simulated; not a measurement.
{"formula": "LaCu3Ti4O12", "space_group": "Im-3", "property": "band gap", "method": {"name": "HSE06, without phonons or spin–orbit coupling", "program": "dft", "known_error": "In our tests HSE06 and r²SCAN disagreed on which magnets are half-metals, as on Co₂MnSi and Co₂FeSi, and we have no test of one spin's gap against measurement."}, "notes": ["HSE06 exaggerates a metal's splitting of the spins, and can make a half-metal of one that really has no such gap, or no moments.", "The calculation keeps the crystal's symmetry, so it could miss a gap that needs orbitals or charges to order, or atoms to pair.", "The remaining notes are on the crystal's structure and ground state.", "r²SCAN binds monovalent Cu in oxides too weakly against divalent Cu and the metal, by about 0.1 eV for each Cu atom in our test against measurement. So it makes Cu₂O unstable against CuO and Cu, though the real one is stable.", "r²SCAN+U can choose the wrong magnetic order, or give one to a crystal that really has none."], "caution": "The crystal's structure or ground state is in some doubt; see the notes after the results.", "values": {"band_gap_eV": 0.0, "gap_of_one_spin_eV": 2.94, "sizes_of_the_largest_moments_within_atomic_spheres_μB": {"Cu": 0.57}}, "structure": {"cell": {"a": 7.471}, "sites": [["La", "2a", 0, 0, 0], ["Cu", "6b", 0, 0.5, 0.5], ["Ti", "8c", 0.25, 0.25, 0.25], ["O", "24g", 0, 0.1799, 0.2994]], "relaxed_in": "r²SCAN+U (U = 1.4 eV on Ti)", "starting_structure": "a calculated one from the Alexandria database"}, "ground_state": {"method": "r²SCAN+U", "program": "dft", "energy_above_hull_meV_per_atom": 30, "band_gap_eV": 0.0, "magnetic_order": "ferromagnetic", "kind_of_order_is_decided_in_this_method": false}, "notes_on_the_results": {"notes": ["It is a half-metal in HSE06: the majority spin has a gap of 2.94 eV, with the Fermi level about 2.7 eV above the gap's lower edge.", "In r²SCAN+U it is a half-metal too.", "The remaining notes are on the crystal's structure and ground state.", "The magnetic order is undecided, since the lowest states are too close to rank with confidence.", "The ground state's Fermi level lies about 0.3 eV above a gap of about 0.7 eV, with 1 electron between them for every 20 atoms.", "The crystal comes out as a metal with its U, which suits insulators: a U favours moments, and an order of charges or orbitals that would open a gap can be missed."]}, "run_times": {"this_property": ["HSE06 single point with band energies (20 atoms, 5×5×5 k-mesh, bands at 5 k-points, spin-polarised): 2.9 min on 16 vCPUs (Intel Xeon).", "HSE06 single point with band energies (20 atoms, 5×5×5 k-mesh, bands at 5 k-points, spin-polarised): 89 s on 32 vCPUs (Intel Xeon).", "PBEsol+U single point, 2 runs (20 atoms, 3×3×3 k-mesh, spin-polarised): 10 to 11 s each on 4 vCPUs (Intel Xeon).", "PBEsol+U search for the lowest filling of the orbitals (20 atoms, 3×3×3 k-mesh, spin-polarised, light settings): 12 s on 4 vCPUs (Intel Xeon).", "Together these used 97 vCPU-minutes."]}}